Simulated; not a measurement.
{"molecule": "Zn(OtBu)2", "what": "The cross section and rate for the ionisation of bis(tert-butoxo)zinc by electrons, with its polarisability, in the gas", "formula": "C8H18O2Zn", "ligands": {"OtBu": "tert-butoxo"}, "about": "Each species is calculated as one molecule in vacuum, in its lowest form found. Molecules are chosen to fill series, and some have never been made.", "series": ["The ions of M(OtBu)2, in the gas", "The ions of Zn(OtBu)X, in the gas", "The ions of ZnX2, in the gas", "The ions of ZnH₂₋ₙ(OtBu)ₙ, in the gas", "The ions of ZnMe₂₋ₙ(OtBu)ₙ, in the gas", "The ions of ZnEt₂₋ₙ(OtBu)ₙ, in the gas", "The ions of ZnCl₂₋ₙ(OtBu)ₙ, in the gas"], "method": {"structure": "The lowest form found of the neutral, a singlet, from starts that the learned potential OrbMol-v2 proposed. It was relaxed in ωB97X-D3(BJ), in PySCF.", "cross_section": "The binary-encounter-Bethe (BEB) model of Kim and Rudd (Phys. Rev. A 50, 3954), a formula with no fitted constant, on the binding and kinetic energies of Hartree–Fock orbitals from PySCF 2.15.1. Those are in def2-TZVP. The level with the largest share (86%) of the orbital that ωB97X-D3(BJ)'s ion lacks is moved to ωB97M-V's vertical ionisation energy, as is any that lies above that, and the others keep Hartree–Fock's energies, which are often too deep. The rates depend strongly on those levels, so they're rougher than the peak. It's the total over all the ions that a collision gives, but leaves out excitation followed by autoionisation. Orbitals of like energies are listed together. Atoms beyond Ne have that basis uncontracted, and SBKJC core potentials, after Huo and Kim (Chem. Phys. Lett. 319, 576). Ionisation from those cores is left out.", "on_G₀W₀'s_levels": "The same sum, on ωB97X-D3(BJ)'s orbitals in that basis, with their binding energies from PySCF's G₀W₀ (density-fitted, by analytic continuation), and with no level moved. Each estimates a band of the photoelectron spectrum, without spin–orbit coupling, though beyond about 20 eV a real band often breaks up into satellites. Levels that DFT puts deeper than 40 eV only keep DFT's energies, and are marked so. A level's make-up is Löwdin's, in the free atoms' orbitals.", "dipole_and_polarisability": "ωB97M-V without its VV10 term, in PySCF, with all electrons in x2c-TZVPPall and diffuse functions. The polarisability is the electronic part alone, from the dipole in small static fields."}, "checks_against_measurements": ["On 13 measured peak cross sections of main-group molecules (etchants, CO2 and halides of Si, Ga, Ge and Sn), BEB on Hartree–Fock's levels is off by a mean of 1.54 Å² (20.6%), and it misses the limits that were set beforehand (20% in values, 50% in their differences, and 85% of those with the right sign). Its mean signed error is -9.8%, and its largest is 3.71 Å². Its differences between related molecules are 38% off, and 10 of the 11 that are clearly not zero have the right sign. On those 13, BEB on G₀W₀'s levels is off by 22.7%, and misses the limits too. On 7 more (alcohols, oxides of nitrogen and C2H2), which are too few to judge, the two are off by 12.5% and 20.6%, or 16.1% and 19.5% with a rough value for SiMe4.", "The rates, and the cross sections away from the peak, aren't checked.", "On 240 measured photoelectron bands up to 20 eV, of 50 small closed-shell molecules with no metal (matched in order), G₀W₀ is off by a mean of 0.24 eV (1.6%) and at most 1.0 eV, which passes the limit of 3% that was set beforehand. On 58 measured first bands of closed shells, many with heavy atoms, G₀W₀ is off by a mean of 0.15 eV (1.3%) and at most 0.5 eV, which passes the limit of 3% that was set beforehand. Radicals' aren't checked.", "On 16 measured polarisabilities (of hydrides, halides, three metallocenes and OsO4), ωB97M-V is off by a mean of 0.31 Å³ (3.6%), which passes the limit of 6% that was set beforehand, as do its trends. It had no case like this one, so this counts as unchecked."], "vertical_ionisation_energy_eV": {"ωB97M-V": 9.34, "PBE0-D3(BJ)": 8.93, "r²SCAN-D4": 8.56, "B2GP-PLYP-D3(BJ)": 9.44}, "Hartree–Fock_orbitals_[binding_eV,kinetic_eV,electrons]": [[11.1, 58.1, 4, "moved to the ionisation energy"], [11.3, 52.6, 2], [11.6, 52.8, 2], [13.4, 38.7, 8], [13.8, 43.4, 4], [13.9, 28.6, 4], [15.0, 29.3, 6], [15.0, 34.2, 2], [16.7, 32.6, 10], [16.7, 45.5, 2], [19.8, 86.0, 2], [20.1, 50.0, 2], [22.0, 301.4, 4], [22.1, 263.6, 6], [25.4, 35.1, 8], [28.5, 43.4, 4], [35.3, 67.5, 4], [106.5, 151.1, 6], [158.7, 79.1, 2], [305.6, 435.9, 16], [558.1, 794.5, 4]], "BEB_cross_section_Å²": {"10 eV": 0.134, "12 eV": 0.644, "15 eV": 2.31, "20 eV": 7.62, "30 eV": 16.1, "50 eV": 23.8, "70 eV": 26.0, "100 eV": 25.9, "200 eV": 21.4, "500 eV": 13.1, "1000 eV": 8.08}, "its_peak": {"eV": 82, "Å²": 26.2}, "BEB_rate_coefficient_for_Maxwellian_electrons_m³_per_s": {"kT = 2 eV": {"value": 4.2e-16, "with_the_methods'_highest_and_lowest_ionisation_energies": [4.1e-16, 5.9e-16]}, "kT = 3 eV": {"value": 3.7e-15, "with_the_methods'_highest_and_lowest_ionisation_energies": [3.7e-15, 4.5e-15]}, "kT = 5 eV": {"value": 2.7e-14, "with_the_methods'_highest_and_lowest_ionisation_energies": [2.7e-14, 3e-14]}, "kT = 10 eV": {"value": 1.6e-13, "with_the_methods'_highest_and_lowest_ionisation_energies": [1.6e-13, 1.7e-13]}}, "on_G₀W₀'s_levels": {"G₀W₀_levels_[binding_eV,kinetic_eV,electrons,make-up]": [[9.7, 66.7, 4, "71% O 2p"], [10.1, 56.6, 2, "64% O 2p, 25% C 2p"], [10.5, 57.5, 2, "53% O 2p, 25% C 2p"], [12.4, 39.0, 8, "57% C 2p, 27% H 1s"], [12.9, 45.6, 2, "42% C 2p, 31% O 2p"], [13.0, 50.5, 2, "40% C 2p, 27% O 2p"], [13.2, 29.6, 4, "56% C 2p, 41% H 1s"], [14.0, 40.4, 2, "53% C 2p, 30% H 1s"], [14.1, 30.9, 6, "57% C 2p, 33% H 1s"], [15.2, 93.5, 2, "40% C 2p, 20% Zn 3d"], [15.3, 40.7, 4, "62% C 2p, 22% H 1s"], [15.4, 32.9, 2, "61% C 2p, 23% H 1s"], [15.6, 37.7, 4, "56% C 2p, 22% H 1s"], [17.0, 135.4, 2, "37% Zn 3d, 32% C 2p"], [17.3, 242.9, 2, "78% Zn 3d"], [17.4, 273.5, 2, "90% Zn 3d"], [17.4, 303.4, 4, "99% Zn 3d"], [18.2, 70.1, 2, "22% C 2p, 20% C 2s"], [18.8, 104.5, 2, "26% Zn 3d, 24% O 2p"], [22.4, 35.6, 8, "47% C 2s, 32% H 1s"], [24.7, 44.9, 4, "50% C 2s"], [29.7, 66.8, 4, "60% O 2s"], [90.8, 150.4, 6, "100% Zn 3p", "DFT's"], [138.1, 78.7, 2, "99% Zn 3s", "DFT's"], [279.7, 435.5, 16, "99% C 1s", "DFT's"], [522.1, 793.9, 4, "100% O 1s", "DFT's"]], "BEB_cross_section_Å²": {"10 eV": 0.0539, "12 eV": 0.715, "15 eV": 3.18, "20 eV": 9.33, "30 eV": 18.6, "50 eV": 26.7, "70 eV": 28.8, "100 eV": 28.7, "200 eV": 23.6, "500 eV": 14.5, "1000 eV": 8.97}, "its_peak": {"eV": 81, "Å²": 29.0}, "BEB_rate_coefficient_for_Maxwellian_electrons_m³_per_s": {"kT = 2 eV": 5.1e-16, "kT = 3 eV": 4.6e-15, "kT = 5 eV": 3.3e-14, "kT = 10 eV": 1.8e-13}, "agreement": "Its first level, at 9.67 eV, is 4% above ωB97M-V's vertical ionisation energy. Its peak is 11% above that on Hartree–Fock's levels, and its rate at kT = 3 eV is 23% above theirs."}, "in_ωB97M-V": {"dipole_moment_D": 1.47, "mean_polarisability_Å³": 19.7}, "atoms_in_ωB97X-D3(BJ)_Å": "Zn 0.000 0.000 0.000; C -1.116 -0.168 -3.024; C -1.699 0.850 -2.036; C -0.954 2.186 -2.153; C -3.194 1.050 -2.300; O -1.586 0.350 -0.708; H -0.035 -0.310 -2.841; H -1.618 -1.140 -2.904; H -1.234 0.162 -4.069; H -1.344 2.901 -1.412; H -1.060 2.627 -3.157; H 0.126 2.046 -1.963; H -3.725 0.093 -2.188; H -3.611 1.762 -1.571; H -3.373 1.438 -3.316; C 1.302 -2.653 1.263; C 2.205 -1.536 0.729; C 2.570 -1.806 -0.736; C 3.474 -1.425 1.580; O 1.536 -0.283 0.835; H 0.385 -2.737 0.652; H 1.006 -2.435 2.301; H 1.806 -3.633 1.241; H 3.138 -2.743 -0.851; H 3.177 -0.977 -1.132; H 1.657 -1.893 -1.353; H 4.104 -0.604 1.207; H 4.057 -2.359 1.553; H 3.206 -1.205 2.624", "run_times": ["ωB97X-D3(BJ) relaxations of a neutral species, with its vibrations, and its single points in four functionals and with spin–orbit coupling, and its ions at that structure, its Hartree–Fock orbitals and its dipole in small fields, in PySCF (29 atoms): 1,185 s on 16 vCPUs (AMD EPYC).", "ωB97X-D3(BJ) single points of a neutral and its cation, with the neutral's Hartree–Fock orbitals and G0W0 levels, in PySCF (29 atoms): 369 s on 16 vCPUs (AMD EPYC)."]}